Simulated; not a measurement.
{"formula": "Hf3VMn8", "space_group": "P3m1", "property": "Bader charges", "method": {"name": "r²SCAN, with Bader's analysis of the density", "program": "our DFT code", "known_error": "In our tests on over 100 crystals, our DFT code's and VASP's mean charges of an element differed by 0.01 e in the median, and by about 0.3 e at most, in perchlorates, where our DFT code's match a calculation with all the electrons."}, "notes": ["Sites are numbered by element in the order of the structure's list, and are given only where an element's atoms differ by 0.05 e or more.", "A range is over the atoms of one site, which the magnetic order or its distortion makes unlike.", "A Bader charge is not an oxidation state: in a salt it's usually smaller, and in an alloy it also counts how the atoms share the space.", "Our own script averages the atoms' charges, and gives any maximum of the density on a bond between two like atoms of a non-metal or metalloid to those atoms.", "Electrons between the atoms, as in an electride, count as an atom's unless the density has a maximum there.", "The values leave out spin–orbit coupling.", "The remaining notes are on the crystal's structure and ground state.", "r²SCAN can give a metal moments that are too large, or that the real one lacks, and can choose the wrong order.", "r²SCAN's large moments on Mn made several metals' volumes over 5% too large in our tests."], "caution": "The crystal's structure or ground state is in some doubt; see the notes after the results.", "structure": {"cell": {"a": 5.116, "c": 8.171}, "sites": [["Hf", "1a", 0, 0, 0], ["Hf", "1a", 0, 0, 0.3682], ["Hf", "1b", "1/3", "2/3", 0.5137], ["V", "1b", "1/3", "2/3", 0.8719], ["Mn", "1c", "2/3", "1/3", 0.4379], ["Mn", "1c", "2/3", "1/3", 0.9365], ["Mn", "3d", 0.4952, 0.5048, 0.1848], ["Mn", "3d", 0.8376, 0.1624, 0.6899]], "relaxed_in": "r²SCAN", "starting_structure": "a calculated one, made by putting other elements into a structure from the Materials Project or the Crystallography Open Database and relaxing it with the learned potential PET-OMat"}, "values": {"mean_charges_e": {"Hf": 1.19, "V": 0.57, "Mn": -0.52}, "charges_of_unlike_sites_e": {"Hf1": 1.22, "Hf2": 1.17, "Hf3": 1.18, "Mn1": -0.57, "Mn2": -0.48, "Mn3": {"from": -0.55, "to": -0.48}, "Mn4": -0.5}, "mean_basin_volumes_Å3": {"Hf": 15.5, "V": 14.0, "Mn": 15.6}}, "ground_state": {"method": "r²SCAN", "program": "our DFT code", "energy_above_hull_meV_per_atom": 49, "magnetic_order": "antiferromagnetic"}, "notes_on_the_results": {"notes": ["The remaining notes are on the crystal's structure and ground state.", "In its magnetic order, a distortion strains the crystal by up to 1.2% and shifts atoms by up to 0.08 Å, which is averaged out in the structure that is given."]}, "run_times": {"this_property": ["Our DFT code, r²SCAN single point with Bader charges (24 atoms, 240 k-points, spin-polarised): 5.2 min on 16 vCPUs (AMD EPYC)."]}}